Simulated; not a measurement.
{"formula": "RuSi4P4", "space_group": "P1", "property": "lattice thermal conductivity", "of": {"temperature_K": 600}, "method": {"name": "the phonons' Boltzmann equation with three-phonon, four-phonon and isotope scattering, and wave-like tunnelling between branches, on forces from r²SCAN", "program": "The DFT code, phono3py 4.13 and FourPhonon 1.3, with our own scripts for the force constants", "known_error": "In our test of r²SCAN near 300 K on 44 crystals that are bonded in three dimensions, it lay typically 13% above single crystals' measured values and 50% above polycrystals', and one in ten was off by a factor of 2."}, "notes": ["The crystal is taken as perfectly ordered, and any mixing of its elements on one kind of site, as in a solid solution, would usually lower the conductivity, and greatly if their masses differ widely.", "The conductivity is a mean over directions, for the perfect lattice as it is at 0 K, whether or not that survives to this temperature.", "The force constants were fitted to the forces in 296 randomly displaced supercells, with Born charges found by perturbation theory with r²SCAN.", "The strongest bonds set the cubic forces' share, which says little of a loosely held atom.", "The carriers' medians are weighted by the heat that each mode carries, and that of the free path needn't be the product of the other two. These medians follow whichever modes still carry the heat, so more scattering can raise them.", "Branches are counted from the lowest at each wavevector.", "The phonons' mesh has 1,089 wavevectors, and a listed mode's share of the heat is that of all its equivalent wavevectors together. The modes nearest Γ also stand for the longer waves that the mesh misses, so their shares, and those of the lowest frequencies, depend on the mesh.", "Tunnelling between branches is in the conductivity, and is left out of the shares of the heat and of the medians.", "The grains' walls are taken to scatter every phonon.", "An element's sites are numbered in the order in which the structure lists them.", "Wavevectors q are in the reciprocal axes of the conventional cell.", "The remaining notes are on the crystal's structure and ground state.", "The gap in r²SCAN is typically 20 to 30% too narrow, by our tests."], "values": {"conductivity_W_per_m_K": 18, "conductivity_by_axis_W_per_m_K": {"a": 19, "b": 19, "c": 18}, "principal_conductivities_W_per_m_K": [17, 18, 20], "isotopically_pure_conductivity_W_per_m_K": 19, "conductivity_in_100_nm_grains_W_per_m_K": 9.7, "frequency_below_which_heat_is_carried_in_100_nm_grains_cm-1": {"50%": 119, "90%": 211}, "percent_of_heat_by_the_lowest_three_branches_in_100_nm_grains": 76, "lattice_thermal_diffusivity_mm2_per_s": 7.9, "isochoric_heat_capacity_MJ_per_m3_K": 2.32, "heat_carriers": {"median_free_path_nm": 88, "median_speed_km_per_s": 4.4, "median_lifetime_ps": 19, "percent_of_heat_capacity_that_carries_half_the_heat": 1.2}, "frequency_below_which_heat_is_carried_cm-1": {"50%": 96, "90%": 183}, "percent_of_heat_by_frequency_cm-1": {"0 to 50": 16, "50 to 75": 20, "75 to 100": 18, "100 to 125": 18, "125 to 150": 11, "150 to 175": 5, "175 to 200": 4, "200 to 225": 3, "over 225": 4}, "percent_of_heat_by_branch": {"1": 40, "2": 27, "3": 19, "4": 3, "5": 2, "6": 2, "7 to 27": 7}, "modes_that_carry_the_most_heat": [{"branch": 1, "at": "q = (0, 1/11, 0)", "equivalent_wavevectors": 2, "frequency_cm-1": 27, "speed_km_per_s": 4.8, "lifetime_ps": 160, "percent_of_heat": 1.6}, {"branch": 1, "at": "q = (1/11, 0, 0)", "equivalent_wavevectors": 2, "frequency_cm-1": 33, "speed_km_per_s": 5.2, "lifetime_ps": 97, "percent_of_heat": 1.3}, {"branch": 1, "at": "q = (0, 0, 1/9)", "equivalent_wavevectors": 2, "frequency_cm-1": 31, "speed_km_per_s": 5.5, "lifetime_ps": 83, "percent_of_heat": 1.3}, {"branch": 3, "at": "q = (0, 0, 1/9)", "equivalent_wavevectors": 2, "frequency_cm-1": 52, "speed_km_per_s": 8.0, "lifetime_ps": 36, "percent_of_heat": 1.2}, {"branch": 3, "at": "q = (0, 1/11, 0)", "equivalent_wavevectors": 2, "frequency_cm-1": 49, "speed_km_per_s": 8.6, "lifetime_ps": 36, "percent_of_heat": 1.2}, {"branch": 3, "at": "q = (1/11, 0, 0)", "equivalent_wavevectors": 2, "frequency_cm-1": 56, "speed_km_per_s": 8.0, "lifetime_ps": 35, "percent_of_heat": 1.1}, {"branch": 1, "at": "q = (1/11, 0, 1/9)", "equivalent_wavevectors": 2, "frequency_cm-1": 33, "speed_km_per_s": 4.5, "lifetime_ps": 99, "percent_of_heat": 1.1}, {"branch": 1, "at": "q = (1/11, 1/11, 1/9)", "equivalent_wavevectors": 2, "frequency_cm-1": 38, "speed_km_per_s": 4.7, "lifetime_ps": 91, "percent_of_heat": 1.0}], "heat_capacity_weighted_anharmonic_linewidth_percent_of_frequency": 0.68, "cubic_forces_at_classical_thermal_displacements_percent_of_harmonic": 18, "four_phonon_percent_of_heat_carrying_phonons_scattering": 5, "tunnelling_percent_of_conductivity": 1}, "structure": {"cell": {"a": 4.952, "b": 5.652, "c": 6.181, "alpha": 85.5, "beta": 68.24, "gamma": 70.65}, "sites": [["Ru", "1a", 0, 0, 0], ["Si", "1a", 0.2375, 0.3455, 0.4333], ["Si", "1a", 0.3599, 0.5967, 0.8812], ["Si", "1a", 0.6713, 0.777, 0.2267], ["Si", "1a", 0.845, 0.974, 0.6902], ["P", "1a", 0.1609, 0.0181, 0.3199], ["P", "1a", 0.3425, 0.2297, 0.7592], ["P", "1a", 0.6209, 0.4132, 0.1237], ["P", "1a", 0.7677, 0.6447, 0.5643]], "relaxed_in": "r²SCAN", "starting_structure": "a calculated one from the Materials Project"}, "ground_state": {"method": "r²SCAN", "program": "dft", "energy_above_hull_meV_per_atom": 0, "magnetic_order": "none"}, "notes_on_the_results": {"notes": ["The direction of the lowest principal value lies 29° from the normal to a and b.", "The conductivity would be 5% higher without four-phonon scattering, and unchanged in the relaxation-time approximation.", "Our own correction for the longest sound waves, which phono3py's mesh samples poorly, gives 11% of the conductivity.", "By the fitted force constants, the lowest optical mode at Γ is 201 cm⁻¹, with 43% of its kinetic energy on Si (23% on Si1 and 12% on Si2), 37% on P (17% on P4 and 11% on P1) and 21% on Ru; and the lowest mode of the waves that double the cell, at q = (0, 0, 1/2), is 119 cm⁻¹, with 53% of its kinetic energy on Ru, 24% on Si (11% on Si2) and 23% on P (11% on P3).", "A separate calculation of its harmonic spectrum, by frozen waves, found no imaginary mode at its own wavevectors."]}, "run_times": {"this_property": ["Drawing of randomly displaced supercells: 3 s on 4 vCPUs (AMD EPYC).", "r²SCAN single point, 114 runs: from 4 s (45 atoms, 2×2×2 k-mesh) to 23 s (45 atoms, 3×3×3 k-mesh) on 16 vCPUs, summing to 18 min.", "r²SCAN single point, 186 runs: from 9 s (27 atoms, 12 k-points) to 21 s (36 atoms, 12 k-points) on 4 vCPUs (AMD EPYC), summing to 46 min.", "r²SCAN DFPT permittivity and Born charges with their ground state (9 atoms, 120 k-points, further k-points of its own for the field's response): 33 s on 16 vCPUs (AMD EPYC).", "phono3py and FourPhonon, phonon Boltzmann transport with three-phonon scattering and randomly sampled four-phonon processes, after a fit of force constants to given forces (9 atoms, 1,089 three-phonon q-points): 12 min on 16 vCPUs (AMD EPYC).", "Together these used 11 vCPU-hours."]}}